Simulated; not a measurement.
{"formula": "Sr3Pd2Zn3", "space_group": "Cmcm", "property": "electric field gradients and quadrupole couplings", "method": {"name": "r²SCAN", "program": "our DFT code", "known_error": "In our tests on 74 crystals, 83 quadrupole couplings of various elements lay typically 10% from the measured ones, and within 25% four times in five, though small ones can be far off."}, "notes": ["The gradients are for atoms at rest. Vzz is the tensor's principal value of largest size. A coupling is the size of eQVzz/h, for the isotope's tabulated quadrupole moment Q (Stone, IAEA, INDC(NDS)-0833, 2021). A site's number counts its element's sites in the structure's order.", "The gradient at Pd is what is left of large parts that cancel. In our repeats of gradients over 0.3 × 10²¹ V/m² that passed our other checks, our DFT code's and VASP's sizes differed by over a quarter at 3 of 36 sites of Pd and 12 of 55 of Pt."], "caution": "Some of these results are doubtful; see the notes after them.", "values": {"sites": {"Sr1": {"Vzz_1e21_V_per_m2": 4.01, "asymmetry": 0.09, "isotope": "87Sr", "quadrupole_coupling_size_MHz": 29.6, "highest_NQR_line_MHz": 4.93}, "Sr2": {"Vzz_1e21_V_per_m2": 3.46, "asymmetry": 0.63, "isotope": "87Sr", "quadrupole_coupling_size_MHz": 25.5, "highest_NQR_line_MHz": 4.11}, "Pd": {"Vzz_1e21_V_per_m2": -3.55, "asymmetry": 0.84, "isotope": "105Pd", "quadrupole_coupling_size_MHz": 56.7, "highest_NQR_line_MHz": 15.4}, "Zn1": {"Vzz_1e21_V_per_m2": -5.78, "asymmetry": 0.87, "Vzz_axis": "along c", "isotope": "67Zn", "quadrupole_coupling_size_MHz": 17.0, "highest_NQR_line_MHz": 4.6}, "Zn2": {"Vzz_1e21_V_per_m2": 2.91, "asymmetry": 0.74, "Vzz_axis": "at 66° to its shortest bond (to Pd)", "isotope": "67Zn", "quadrupole_coupling_size_MHz": 8.6, "highest_NQR_line_MHz": 2.37}}}, "structure": {"cell": {"a": 4.411, "b": 11.338, "c": 15.93}, "sites": [["Sr", "4c", 0, 0.1383, 0.25], ["Sr", "8f", 0, 0.4292, 0.1041], ["Pd", "8f", 0, 0.2789, 0.6072], ["Zn", "4c", 0, 0.835, 0.25], ["Zn", "8f", 0, 0.1587, 0.0358]], "relaxed_in": "r²SCAN", "starting_structure": "a guess, made by putting other elements into a known structure and scaling its cell"}, "ground_state": {"method": "r²SCAN", "program": "our DFT code", "energy_above_hull_meV_per_atom": 3, "magnetic_order": "none"}, "notes_on_the_results": {"notes": ["At Sr1, Sr2 and Pd, a coarser mesh of k-points may change the gradient by up to a quarter, or by 0.04 × 10²¹ V/m² where it is small.", "Where the asymmetry is near 1, Vzz's sign and axis say little."]}, "run_times": {"this_property": ["Our DFT code, r²SCAN single point with electric field gradients, 2 runs (16 atoms): 19 s (288 k-points) and 51 s (480 k-points) on 16 vCPUs (Intel Xeon)."]}}